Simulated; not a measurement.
{"formula": "CrMn2Ru", "space_group": "P4/mmm", "property": "electric field gradients and quadrupole couplings", "method": {"name": "r²SCAN", "program": "dft", "known_error": "In our tests on 74 crystals, none a known magnet or with a U, 83 quadrupole couplings lay typically 10% from the measured ones, but small ones can be far off, and in four salts with nearly degenerate d orbitals Fe's Mössbauer splittings were mostly 1.6 to 3 times too large."}, "notes": ["The gradients are for atoms at rest. Vzz is the tensor's principal value of largest size. A coupling is the size of eQVzz/h, for the isotope's tabulated quadrupole moment Q (Stone, IAEA, INDC(NDS)-0833, 2021).", "The gradients are those of the magnetic state, whose order, uneven filling of the orbitals or slight distortion can give a site a gradient or an asymmetry that the structure's symmetry forbids. Where it makes a site's atoms differ, the largest is given. An NQR line leaves out the hyperfine field of that order, which would split it.", "The remaining notes are on the crystal's structure and ground state.", "r²SCAN can give a metal moments that are too large, or that the real one lacks, and can choose the wrong order.", "r²SCAN's large moments on Mn made several metals' volumes over 5% too large in our tests."], "caution": "Some of these results are doubtful; see the notes after them.", "values": {"sites": {"Cr": {"Vzz_1e21_V_per_m2": 3.64, "asymmetry": 0.0, "isotope": "53Cr", "quadrupole_coupling_size_MHz": 13.2, "highest_NQR_line_MHz": 6.6}, "Mn": {"Vzz_1e21_V_per_m2": 3.87, "asymmetry": 0.7, "Vzz_axis": "at right angles to c", "isotope": "55Mn", "quadrupole_coupling_size_MHz": 30.9, "highest_NQR_line_MHz": 8.58}, "Ru": {"Vzz_1e21_V_per_m2": -0.46, "asymmetry": 0.0, "isotope": "101Ru", "quadrupole_coupling_size_MHz": 5.06, "highest_NQR_line_MHz": 1.52}}}, "structure": {"cell": {"a": 4.221, "c": 3.071}, "sites": [["Cr", "1a", 0, 0, 0], ["Mn", "2e", 0, 0.5, 0.5], ["Ru", "1c", 0.5, 0.5, 0]], "relaxed_in": "r²SCAN", "starting_structure": "a calculated one from the Alexandria database"}, "ground_state": {"method": "r²SCAN", "program": "dft", "energy_above_hull_meV_per_atom": 0, "magnetic_order": "ferrimagnetic"}, "notes_on_the_results": {"notes": ["By Löwdin's projections, Mn's d orbitals hold 5.57 electrons, and dxy + dx²−y² − (dxz + dyz)/2 − dz² is +0.01, with z along the axis of Vzz. These counts move charge from anions to cations, so they compare only between sites with like neighbours, and to about 0.03 electron. A positive imbalance makes Vzz more positive, but uneven p orbitals, which aren't counted, often outweigh it.", "At Cr and Ru, a coarser mesh of k-points may change the gradient by up to a quarter, or by 0.04 × 10²¹ V/m² where it is small."]}, "run_times": {"this_property": ["r²SCAN single point with electric field gradients, 2 runs (4 atoms, spin-polarised): 21 s (7,056 k-points) and 91 s (18,050 k-points) on 16 vCPUs (AMD EPYC).", "r²SCAN single point (4 atoms, 3,630 k-points, spin-polarised): 87 s on 4 vCPUs (AMD EPYC).", "Together these used 36 vCPU-minutes."]}}